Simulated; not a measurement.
{"formula": "Rh2PdZn4", "space_group": "I4/mmm", "property": "relaxed structure and formation energy", "method": {"name": "r²SCAN", "program": "dft", "known_error": "On alloys and other crystals with few anions or none in our tests, it missed measured formation enthalpies by 0.05 eV per atom and volumes by 1.5% on average. Its competing phases and elements may have used any of our builds. Put on one zero, their energies agreed within 0.13 meV per atom in nine of ten, but about one magnetic run in fifty ended in another state."}, "notes": ["A learned potential took the relaxation's first steps, and DFT finished it. No distortion of lower symmetry was looked for, except any that an order of spins or orbitals brings, so the crystal may be unstable against one.", "The hull is built from a list of measured and predicted phases of these elements, in the same method. Most of those were relaxed by a learned potential and then loosely by DFT, which in a few left the potential's cell as it was.", "In our tests the cohesive energies of 22 transition metals missed by 0.4 eV per atom on average, and a compound carries its elements' errors in proportion.", "The states at the Fermi level are averaged over about 0.1 eV.", "The formation energy is relative to fcc Rh, fcc Pd (ferromagnetic in r²SCAN, unlike the real metal; the moments lower that metal by about 10 meV per Pd atom) and hcp Zn.", "Our list of phases has no other structure of this formula, so none was compared."], "structure": {"cell": {"a": 5.895, "c": 5.985}, "sites": [["Rh", "4c", 0, 0.5, 0], ["Pd", "2a", 0, 0, 0], ["Zn", "8f", 0.25, 0.25, 0.25]], "relaxed_in": "r²SCAN", "before_relaxation": {"source": "a calculated one from the Alexandria database", "space_group": "I4/mmm", "cell": {"a": 5.97, "c": 6.058}, "sites": [["Rh", "4c", 0, 0.5, 0], ["Pd", "2a", 0, 0, 0], ["Zn", "8f", 0.25, 0.25, 0.25]]}}, "values": {"formation_energy_eV_per_atom": -0.473, "energy_above_hull_meV_per_atom": 32, "cohesive_energy_eV_per_atom": 3.45, "band_gap_eV": 0.0, "states_at_fermi_level_per_eV_per_atom": 0.15, "unenhanced_sommerfeld_coefficient_mJ_per_K2_per_mol_of_atoms": 0.34, "density_g_per_cm3": 9.16, "volume_Å3_per_atom": 14.85, "magnetic_order": "none", "dimensions_of_bonding": 3, "is_polar": false, "nearest_neighbours_Å": {"Pd–Zn": 2.57, "Rh–Zn": 2.57}, "neighbours": {"Rh": "8 Zn at 2.57 Å, 2 Pd at 2.95 Å and 2 Rh at 2.99 Å [distorted cuboctahedron]", "Pd": "8 Zn at 2.57 Å and 4 Rh at 2.95 Å [distorted cuboctahedron]", "Zn": "4 Rh at 2.57 Å, 2 Pd at 2.57 Å and 6 Zn (4 at 2.95 and 2 at 2.99 Å)"}, "lowest_mixture_of_other_formulas": [{"formula": "RhPdZn2", "space_group": "P4/mmm", "share_of_atoms": 0.571, "formation_energy_eV_per_atom": -0.563, "structure_is_from": "OQMD"}, {"formula": "RhZn2", "space_group": "Cmcm", "share_of_atoms": 0.429, "formation_energy_eV_per_atom": -0.428, "structure_is_from": "Alexandria"}], "energy_above_that_mixture_meV_per_atom": 32}, "notes_on_the_results": {"notes": ["No lower state came from starting with parallel spins.", "Its electrons could fill whole bands, but these overlap the next by at least 1.58 eV."]}, "run_times": {"relaxation_and_ground_state": ["The learned potential PET-MAD, first guess at the structure, which DFT may not use (7 atoms): 13 s on 4 vCPUs (AMD EPYC).", "r²SCAN single point, 5 runs (7 atoms): from 7 s (5×5×5 k-mesh, spin-polarised) to 13 s (864 k-points) on 4 vCPUs (AMD EPYC), summing to 47 s.", "r²SCAN relaxation (7 atoms, 8×8×8 k-mesh, 4 steps): 15 s on 4 vCPUs (AMD EPYC).", "r²SCAN single point with band energies (7 atoms, 8×8×8 k-mesh, bands at 197 k-points): 22 s on 4 vCPUs (AMD EPYC).", "Together these used 6.5 vCPU-minutes."]}}